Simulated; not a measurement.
{"material": "amorphous SiO₂/largely crystalline HfO₂ with an oxide layer of 50% Ba and 50% La", "family": "dipole layers between amorphous silica and largely crystalline hafnia", "design": {"dopant": "Ba", "codopant": "La", "share": 50}, "added_cations_1e14_per_cm2": {"Ba": 3.63, "La": 3.63}, "method": "Learned potentials made this structure. NEP89 quenched the two films, and PET-MAD relaxed them, and then, with every mass set to 25 u, melted the middle of the stack at 5000 K, held it at 3200 K for 4.5 ps, cooled it to 1400 K in 9 ps and then to 100 K, and relaxed it. r²SCAN at 500 eV (PAW, Γ point, dipole correction) then relaxed it for up to 12 steps, towards 0.12 eV/Å. Atoms tagged 0 stayed where the potentials put them, and those tagged 2 moved as one body. The undoped stacks' and crystalline oxides' values were calculated beforehand in the DFT code, with the same PAW files. A threshold shift is the vacuum step of a blank, which is the same stack with a layer of HfO₂, less this stack's.", "check_against_measurements": "This method missed its check: for six elements, differences between mean shifts were 0.32 V off, where 0.25 was allowed and predicting no change gives 0.44. That supports a large change's direction, and not its size. The other quantities are unchecked. No measured shift was compared for Ba.", "limits": "There is no silicon channel, gate metal or fixed charge, and the layer was put at the interface by hand. The potentials have no explicit long-range electrostatics. PET-MAD's energies favour large dipoles more than r²SCAN's do, so it probably exaggerates differences between layers. The slab's free faces can set its gap. The melt's height is fixed by an assumed volume for each oxide, which the added thickness mostly repeats.", "note": "This is one small glass. Its step scatters from glass to glass by 0.6 to 1.2 V, depending on the layer, so only the mean of many is a prediction. A state's shares are as the DFT code divides it among the atoms, and another division would give other shares.", "zero_of_the_shifts": "The blank only adds HfO₂ to HfO₂, which should shift nothing, yet its vacuum step lies 0.26 ± 0.05 V from that of the stack with no layer, for an unknown cause. So the zero of these shifts is unsure by about that much, and those from the blank were mostly more negative than the measured ones.", "threshold_shift_of_all_cells_V": {"mean": -1.017, "standard_error": 0.071, "cells": 128, "mean_from_the_stack_with_no_layer": -0.752}, "r2SCAN": {"vacuum_step_hafnia_less_silica_eV": 1.095, "slab_gap_eV": 3.212, "highest_filled_state_shares": {"O": 0.95, "Si": 0.0, "Hf": 0.04, "Ba": 0.0, "La": 0.01}, "lowest_empty_state_shares": {"O": 0.74, "Si": 0.19, "Hf": 0.0, "Ba": 0.06, "La": 0.01}, "threshold_shift_V": -2.872, "largest_force_left_eV_per_angstrom": 0.104, "dopants": {"Ba": {"effective_coordination_number": 4.28, "oxygen_bond_angstrom": 2.636, "share_of_its_oxygens_on_Si": 0.71, "share_of_its_oxygens_on_Hf": 0.41}, "La": {"effective_coordination_number": 5.77, "oxygen_bond_angstrom": 2.464, "share_of_its_oxygens_on_Si": 0.52, "share_of_its_oxygens_on_Hf": 0.65}}, "Si_O_Si_bridges": 39, "oxygens_on_one_Si": 18, "O_O_bonds": 0}, "structure_from_the_learned_potentials": {"cell_angstrom": [10.5, 10.5, 30.0], "elements": "O O Si O Si Si Si O O O O Si O O O O O O O Si O Si O Si O Si Si O O Si O Si O O O O O Si O O Si O Si Si O O Si O O O O Si Si O O O Si O Si O O O O O O O O Si O Si Si O O O O O Hf O O Hf Hf Hf O O Hf O O O O O Hf O O Hf Hf Hf Hf O O O O O Hf O Hf O O O Hf O O O O O O O Hf Hf Hf Hf Hf O Hf Hf O O O O O O Hf O O Hf O O O Hf O O Hf O O O O O Ba La O O La O O O Ba O O Ba O Ba La La", "tags": "101011100100100101101010100100100100001110111010000001001110011101100010112121111111211222211212121111211221211222221111112121111111211112211111111111111111111111", "positions_angstrom": [[3.456, 1.325, 10.081], [4.858, 1.587, 7.694], [4.834, 6.654, 9.588], [4.294, 5.002, 6.773], [10.194, 6.049, 11.005], [2.48, 1.78, 11.396], [10.117, 7.505, 13.762], [9.667, 4.363, 6.177], [8.791, 8.791, 8.32], [3.143, 1.027, 12.607], [9.619, 6.216, 7.84], [8.195, 3.984, 6.798], [2.802, 5.632, 12.827], [8.882, 0.385, 5.226], [7.023, 5.058, 6.442], [8.9, 5.199, 10.541], [2.601, 3.229, 5.961], [3.856, 5.618, 10.377], [9.696, 2.806, 10.415], [2.325, 1.642, 6.062], [6.6, 9.033, 12.706], [7.65, 1.052, 6.072], [0.528, 8.709, 13.227], [9.894, 7.629, 8.577], [1.158, 7.998, 21.04], [5.708, 5.776, 7.03], [1.197, 8.036, 6.301], [5.504, 7.738, 10.587], [0.794, 8.129, 7.898], [0.125, 5.529, 6.747], [4.021, 8.451, 12.685], [8.999, 10.402, 8.326], [2.305, 1.253, 7.665], [6.319, 2.179, 13.78], [0.942, 1.291, 5.319], [7.701, 0.554, 7.624], [5.988, 5.991, 8.617], [3.509, 1.893, 8.572], [8.999, 1.098, 12.401], [9.976, 6.329, 12.558], [2.654, 5.05, 11.37], [0.524, 9.231, 5.448], [7.26, 8.851, 14.269], [3.348, 8.417, 17.416], [0.196, 6.653, 14.98], [8.339, 3.732, 8.395], [5.705, 2.81, 15.231], [3.242, 3.494, 8.581], [4.696, 9.592, 7.138], [5.389, 7.23, 6.368], [7.774, 2.646, 6.019], [4.857, 0.524, 6.436], [4.173, 8.086, 7.045], [7.091, 3.302, 10.815], [3.883, 7.493, 8.539], [3.593, 0.827, 5.453], [8.408, 3.718, 10.01], [8.472, 4.503, 18.157], [5.458, 7.919, 12.239], [1.544, 5.079, 7.407], [6.196, 0.616, 5.538], [8.868, 3.585, 13.805], [2.521, 3.401, 11.423], [10.141, 7.466, 10.167], [0.556, 6.672, 5.68], [9.244, 0.308, 9.88], [1.196, 5.505, 10.706], [10.387, 0.167, 5.806], [2.803, 8.039, 6.185], [2.924, 4.26, 7.176], [9.824, 1.327, 11.044], [10.269, 0.291, 7.416], [5.202, 2.771, 21.469], [8.665, 1.142, 21.966], [6.259, 4.534, 22.95], [2.881, 8.237, 15.874], [1.984, 6.28, 23.927], [5.252, 6.279, 21.515], [1.721, 1.024, 17.196], [1.737, 6.277, 20.302], [0.024, 2.092, 17.208], [3.775, 1.241, 17.907], [5.851, 6.52, 12.9], [8.598, 8.005, 21.93], [9.669, 1.032, 23.705], [0.265, 3.913, 16.633], [0.752, 0.983, 20.682], [6.257, 1.034, 22.958], [8.455, 2.782, 24.052], [3.314, 8.032, 23.889], [7.147, 6.286, 22.332], [5.22, 9.797, 21.51], [3.033, 4.948, 15.895], [1.984, 9.778, 23.931], [4.239, 8.091, 22.072], [7.148, 2.783, 22.333], [1.74, 2.69, 20.196], [8.453, 6.276, 24.048], [5.507, 4.645, 18.288], [10.34, 2.743, 19.254], [7.723, 9.952, 20.315], [6.466, 8.126, 19.01], [9.671, 4.532, 23.692], [9.989, 6.418, 19.629], [8.458, 1.719, 14.358], [3.31, 1.03, 23.878], [0.232, 2.774, 22.989], [7.446, 6.15, 20.282], [7.147, 9.784, 22.336], [8.652, 4.514, 21.964], [2.807, 6.22, 22.141], [8.453, 9.778, 24.058], [0.232, 6.28, 22.992], [0.231, 9.778, 23.0], [6.257, 8.034, 22.959], [0.944, 4.527, 24.765], [4.237, 4.513, 22.039], [4.244, 1.006, 21.986], [6.942, 3.134, 18.236], [9.284, 4.509, 20.009], [3.351, 4.846, 17.798], [10.103, 9.565, 19.582], [9.669, 8.032, 23.701], [8.547, 8.024, 19.696], [3.312, 4.534, 23.877], [3.745, 7.682, 20.147], [3.248, 0.946, 19.941], [2.777, 9.815, 22.038], [4.221, 6.981, 17.659], [7.721, 2.874, 20.18], [5.383, 6.562, 19.422], [1.766, 5.933, 18.297], [0.944, 1.032, 24.774], [9.243, 0.857, 19.974], [10.161, 1.454, 15.296], [5.72, 1.503, 18.358], [0.821, 4.478, 20.717], [1.983, 2.779, 23.925], [0.943, 8.026, 24.772], [7.103, 2.604, 16.131], [1.606, 9.64, 20.153], [3.503, 4.926, 20.091], [8.693, 1.23, 17.996], [2.745, 2.793, 22.01], [2.736, 3.024, 18.416], [8.557, 7.891, 14.047], [1.984, 10.368, 14.843], [6.856, 9.777, 17.383], [4.452, 2.088, 15.974], [8.696, 8.104, 17.704], [10.139, 6.221, 17.189], [7.686, 10.32, 14.806], [4.326, 9.771, 17.461], [6.203, 8.262, 15.318], [5.884, 0.918, 11.681], [0.973, 1.124, 11.15], [2.107, 8.816, 18.375], [2.027, 8.808, 11.255], [5.572, 4.376, 14.787], [1.008, 4.192, 14.301], [7.108, 4.59, 12.96], [4.215, 6.549, 14.81]]}, "structure_after_r2SCAN": {"cell_angstrom": [10.5, 10.5, 30.0], "elements": "O O Si O Si Si Si O O O O Si O O O O O O O Si O Si O Si O Si Si O O Si O Si O O O O O Si O O Si O Si Si O O Si O O O O Si Si O O O Si O Si O O O O O O O O Si O Si Si O O O O O Hf O O Hf Hf Hf O O Hf O O O O O Hf O O Hf Hf Hf Hf O O O O O Hf O Hf O O O Hf O O O O O O O Hf Hf Hf Hf Hf O Hf Hf O O O O O O Hf O O Hf O O O Hf O O Hf O O O O O Ba La O O La O O O Ba O O Ba O Ba La La", "tags": "101011100100100101101010100100100100001110111010000001001110011101100010112121111111211222211212121111211221211222221111112121111111211112211111111111111111111111", "positions_angstrom": [[3.518, 1.305, 10.065], [4.858, 1.587, 7.694], [4.872, 6.682, 9.587], [4.294, 5.002, 6.773], [10.311, 6.032, 10.956], [2.566, 1.772, 11.387], [10.365, 7.398, 13.722], [9.667, 4.363, 6.177], [8.791, 8.791, 8.32], [3.248, 1.06, 12.613], [9.619, 6.216, 7.84], [8.195, 3.984, 6.798], [2.915, 5.683, 12.751], [8.882, 0.385, 5.226], [7.023, 5.058, 6.442], [9.029, 5.172, 10.491], [2.601, 3.229, 5.961], [3.929, 5.603, 10.323], [9.806, 2.768, 10.324], [2.325, 1.642, 6.062], [6.883, 8.982, 12.636], [7.65, 1.052, 6.072], [0.788, 8.59, 13.177], [9.894, 7.629, 8.577], [1.73, 7.895, 21.037], [5.708, 5.776, 7.03], [1.197, 8.036, 6.301], [5.543, 7.81, 10.531], [0.794, 8.129, 7.898], [0.125, 5.529, 6.747], [4.294, 8.527, 12.723], [8.999, 10.402, 8.326], [2.305, 1.253, 7.665], [6.674, 2.256, 13.792], [0.942, 1.291, 5.319], [7.701, 0.554, 7.624], [5.988, 5.991, 8.617], [3.509, 1.893, 8.572], [9.152, 1.07, 12.372], [10.093, 6.256, 12.512], [2.737, 5.051, 11.325], [0.524, 9.231, 5.448], [7.544, 8.818, 14.21], [3.836, 8.327, 17.413], [0.487, 6.512, 14.887], [8.339, 3.732, 8.395], [6.169, 2.878, 15.269], [3.242, 3.494, 8.581], [4.696, 9.592, 7.138], [5.389, 7.23, 6.368], [7.774, 2.646, 6.019], [4.857, 0.524, 6.436], [4.173, 8.086, 7.045], [7.237, 3.3, 10.878], [3.883, 7.493, 8.539], [3.593, 0.827, 5.453], [8.507, 3.692, 10.006], [9.03, 4.378, 18.108], [5.678, 7.928, 12.198], [1.544, 5.079, 7.407], [6.196, 0.616, 5.538], [9.292, 3.514, 13.761], [2.607, 3.4, 11.393], [10.19, 7.462, 10.152], [0.556, 6.672, 5.68], [9.288, 0.299, 9.86], [1.304, 5.508, 10.616], [10.387, 0.167, 5.806], [2.803, 8.039, 6.185], [2.924, 4.26, 7.176], [9.933, 1.306, 11.008], [10.269, 0.291, 7.416], [5.772, 2.683, 21.411], [9.216, 1.028, 21.911], [6.83, 4.445, 22.894], [3.266, 8.144, 15.9], [2.555, 6.191, 23.871], [5.826, 6.196, 21.472], [2.191, 0.951, 17.136], [2.309, 6.196, 20.26], [0.494, 2.007, 17.18], [4.283, 1.17, 17.881], [6.054, 6.47, 12.73], [9.16, 7.923, 21.865], [10.24, 0.943, 23.649], [0.772, 3.808, 16.598], [1.279, 0.889, 20.692], [6.828, 0.944, 22.901], [9.026, 2.692, 23.996], [3.884, 7.943, 23.832], [7.718, 6.197, 22.276], [5.794, 9.715, 21.458], [3.482, 4.858, 15.842], [2.555, 9.688, 23.874], [4.815, 8.006, 22.021], [7.718, 2.694, 22.276], [2.268, 2.567, 20.178], [9.024, 6.187, 23.991], [6.059, 4.532, 18.217], [10.872, 2.617, 19.217], [8.252, 9.862, 20.222], [7.004, 7.997, 18.973], [10.242, 4.443, 23.636], [10.541, 6.33, 19.587], [8.809, 1.69, 14.385], [3.88, 0.941, 23.822], [0.803, 2.685, 22.933], [8.009, 6.026, 20.227], [7.718, 9.695, 22.279], [9.224, 4.42, 21.91], [3.381, 6.109, 22.084], [9.023, 9.689, 24.002], [0.802, 6.19, 22.935], [0.802, 9.689, 22.944], [6.827, 7.945, 22.903], [1.515, 4.438, 24.709], [4.813, 4.43, 21.994], [4.822, 0.92, 21.953], [7.49, 3.035, 18.23], [9.846, 4.42, 19.967], [3.883, 4.728, 17.744], [10.651, 9.464, 19.573], [10.24, 7.943, 23.645], [9.094, 7.919, 19.647], [3.882, 4.445, 23.821], [4.311, 7.604, 20.1], [3.772, 0.853, 19.887], [3.354, 9.739, 21.989], [4.725, 6.895, 17.607], [8.269, 2.79, 20.148], [5.915, 6.425, 19.376], [2.306, 5.816, 18.251], [1.514, 0.943, 24.718], [9.789, 0.748, 19.942], [10.537, 1.375, 15.263], [6.236, 1.398, 18.293], [1.384, 4.379, 20.655], [2.554, 2.69, 23.869], [1.514, 7.937, 24.716], [7.595, 2.56, 16.092], [2.146, 9.548, 20.166], [4.125, 4.903, 19.996], [9.165, 1.14, 17.967], [3.32, 2.713, 21.95], [3.252, 2.935, 18.404], [8.828, 7.836, 14.024], [2.256, 10.205, 14.86], [7.337, 9.7, 17.444], [4.917, 2.178, 16.011], [9.256, 8.033, 17.668], [10.679, 6.132, 17.161], [7.988, 10.282, 14.742], [4.798, 9.691, 17.414], [6.49, 8.196, 15.231], [6.044, 0.94, 11.846], [1.079, 1.105, 11.104], [2.617, 8.712, 18.396], [2.28, 8.74, 11.279], [6.118, 4.464, 14.875], [1.436, 4.027, 14.28], [7.556, 4.656, 13.01], [4.581, 6.523, 14.803]]}, "run_times": ["melt and quench of 2 cells with the learned potential PET-MAD, 64 runs (162 atoms): 1,986 to 5,332 s each on 4 vCPUs (AMD EPYC, Intel Xeon).", "r²SCAN relaxation, 128 runs (162 atoms): 138 to 1,000 s each on 16 vCPUs (AMD EPYC, Intel Xeon).", "HSE06 single point, 4 runs (162 atoms): 457 to 751 s each on 16 vCPUs (AMD EPYC)."]}